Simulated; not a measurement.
{"formula": "CsSc(HPO4)2", "space_group": "P2_1/c", "property": "electric field gradients and quadrupole couplings", "method": {"name": "r²SCAN", "program": "dft", "known_error": "In our tests on 74 crystals, 83 quadrupole couplings of various elements lay typically 10% from the measured ones, and within 25% four times in five, though small ones can be far off."}, "notes": ["The gradients are for atoms at rest. Vzz is the tensor's principal value of largest size. A coupling is the size of eQVzz/h, for the isotope's tabulated quadrupole moment Q (Stone, IAEA, INDC(NDS)-0833, 2021). A site's number counts its element's sites in the structure's order.", "Our tests had no ²H. Where water or a CH₃, NH₃ or NH₄ group turns, a measured coupling is an average, and can be far smaller.", "The remaining notes are on the crystal's structure and ground state.", "The gap in r²SCAN is typically 20 to 30% too narrow, by our tests."], "caution": "Some of these results are doubtful; see the notes after them.", "structure": {"cell": {"a": 5.375, "b": 9.2, "c": 14.684, "beta": 94.25}, "sites": [["Cs", "4e", 0.2355, 0.0032, 0.3899], ["Sc", "4e", 0.2503, 0.0362, 0.8487], ["H", "4e", 0.2403, 0.7061, 0.5449], ["H", "4e", 0.3326, 0.1979, 0.6714], ["P", "4e", 0.2191, 0.1522, 0.0611], ["P", "4e", 0.2714, 0.7453, 0.191], ["O", "4e", 0.0501, 0.6152, 0.4201], ["O", "4e", 0.064, 0.6489, 0.7091], ["O", "4e", 0.2378, 0.5966, 0.2331], ["O", "4e", 0.2438, 0.1758, 0.9599], ["O", "4e", 0.2595, 0.7084, 0.0839], ["O", "4e", 0.2803, 0.1915, 0.6053], ["O", "4e", 0.4063, 0.0443, 0.1036], ["O", "4e", 0.4694, 0.193, 0.7805]], "relaxed_in": "r²SCAN", "starting_structure": "a measured one from the Crystallography Open Database"}, "values": {"sites": {"Cs": {"Vzz_1e21_V_per_m2": 6.98, "asymmetry": 0.38, "isotope": "133Cs", "quadrupole_coupling_size_MHz": 0.579, "highest_NQR_line_MHz": 0.122}, "Sc": {"Vzz_1e21_V_per_m2": 1.15, "asymmetry": 0.96, "Vzz_axis": "at 75° to its shortest bond (to O)", "isotope": "45Sc", "quadrupole_coupling_size_MHz": 6.09, "highest_NQR_line_MHz": 1.18}, "H1": {"Vzz_1e21_V_per_m2": 3.85, "asymmetry": 0.1, "isotope": "2H", "quadrupole_coupling_size_MHz": 0.266, "highest_NQR_line_MHz": 0.206}, "H2": {"Vzz_1e21_V_per_m2": 3.03, "asymmetry": 0.11, "isotope": "2H", "quadrupole_coupling_size_MHz": 0.209, "highest_NQR_line_MHz": 0.162}, "P1": {"Vzz_1e21_V_per_m2": 3.54, "asymmetry": 0.06}, "P2": {"Vzz_1e21_V_per_m2": 3.92, "asymmetry": 0.21}, "O1": {"Vzz_1e21_V_per_m2": 8.73, "asymmetry": 0.18, "isotope": "17O", "quadrupole_coupling_size_MHz": 5.41, "highest_NQR_line_MHz": 1.61}, "O2": {"Vzz_1e21_V_per_m2": 8.93, "asymmetry": 0.16, "isotope": "17O", "quadrupole_coupling_size_MHz": 5.53, "highest_NQR_line_MHz": 1.65}, "O3": {"Vzz_1e21_V_per_m2": 8.83, "asymmetry": 0.13, "isotope": "17O", "quadrupole_coupling_size_MHz": 5.47, "highest_NQR_line_MHz": 1.64}, "O4": {"Vzz_1e21_V_per_m2": 8.73, "asymmetry": 0.25, "isotope": "17O", "quadrupole_coupling_size_MHz": 5.4, "highest_NQR_line_MHz": 1.6}, "O5": {"Vzz_1e21_V_per_m2": 13.0, "asymmetry": 0.95, "isotope": "17O", "quadrupole_coupling_size_MHz": 8.04, "highest_NQR_line_MHz": 2.14}, "O6": {"Vzz_1e21_V_per_m2": 11.7, "asymmetry": 0.92, "isotope": "17O", "quadrupole_coupling_size_MHz": 7.25, "highest_NQR_line_MHz": 1.94}, "O7": {"Vzz_1e21_V_per_m2": 8.89, "asymmetry": 0.14, "isotope": "17O", "quadrupole_coupling_size_MHz": 5.51, "highest_NQR_line_MHz": 1.64}, "O8": {"Vzz_1e21_V_per_m2": 8.78, "asymmetry": 0.36, "isotope": "17O", "quadrupole_coupling_size_MHz": 5.43, "highest_NQR_line_MHz": 1.59}}}, "ground_state": {"method": "r²SCAN", "program": "dft", "energy_above_hull_meV_per_atom": 0, "magnetic_order": "none"}, "notes_on_the_results": {"notes": ["Where the asymmetry is near 1, Vzz's sign and axis say little."]}, "run_times": {"this_property": ["r²SCAN single point with electric field gradients (56 atoms, 60 k-points): 16 s on 16 vCPUs (AMD EPYC)."]}}